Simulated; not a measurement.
{"formula": "Nb2VRh", "space_group": "Ama2", "property": "electric field gradients and quadrupole couplings", "method": {"name": "r²SCAN", "program": "dft", "known_error": "In our tests on 74 crystals, 83 quadrupole couplings of various elements lay typically 10% from the measured ones, and within 25% four times in five, though small ones can be far off."}, "notes": ["The gradients are for atoms at rest. Vzz is the tensor's principal value of largest size. A coupling is the size of eQVzz/h, for the isotope's tabulated quadrupole moment Q (Stone, IAEA, INDC(NDS)-0833, 2021). A site's number counts its element's sites in the structure's order."], "caution": "Some of these results are doubtful; see the notes after them.", "values": {"sites": {"Nb1": {"Vzz_1e21_V_per_m2": 11.5, "asymmetry": 0.02, "Vzz_axis": "along a (towards a neighbouring Nb)", "isotope": "93Nb", "quadrupole_coupling_size_MHz": 89.1, "highest_NQR_line_MHz": 14.9}, "Nb2": {"Vzz_1e21_V_per_m2": 9.24, "asymmetry": 0.16, "Vzz_axis": "towards a neighbouring V", "isotope": "93Nb", "quadrupole_coupling_size_MHz": 71.5, "highest_NQR_line_MHz": 11.9}, "V": {"Vzz_1e21_V_per_m2": -0.76, "asymmetry": 0.17, "isotope": "51V", "quadrupole_coupling_size_MHz": 0.961, "highest_NQR_line_MHz": 0.205}, "Rh": {"Vzz_1e21_V_per_m2": 0.72, "asymmetry": 0.55}}}, "structure": {"cell": {"a": 5.065, "b": 7.095, "c": 7.073}, "sites": [["Nb", "4a", 0, 0, 0], ["Nb", "4b", 0.25, 0.1244, 0.3828], ["V", "4b", 0.25, 0.3759, 0.1313], ["Rh", "4b", 0.25, 0.248, 0.7541]], "relaxed_in": "r²SCAN", "starting_structure": "a calculated one from the Open Quantum Materials Database"}, "ground_state": {"method": "r²SCAN", "program": "dft", "energy_above_hull_meV_per_atom": 44, "magnetic_order": "none"}, "notes_on_the_results": {"notes": ["By Löwdin's projections, Nb1's d orbitals hold 4.37 electrons, and dxy + dx²−y² − (dxz + dyz)/2 − dz² is −0.38, with z along the axis of Vzz; Nb2's d orbitals hold 4.36 electrons, and dxy + dx²−y² − (dxz + dyz)/2 − dz² is −0.37, with z along the axis of Vzz. These counts move charge from anions to cations, so they compare only between sites with like neighbours, and to about 0.03 electron. A positive imbalance makes Vzz more positive, but uneven p orbitals, which aren't counted, often outweigh it.", "At V and Rh, a coarser mesh of k-points may change the gradient by up to a quarter, or by 0.04 × 10²¹ V/m² where it is small."]}, "run_times": {"this_property": ["r²SCAN single point with electric field gradients, 2 runs (8 atoms): 23 s (1,458 k-points) and 35 s (3,072 k-points) on 16 vCPUs (AMD EPYC).", "r²SCAN single point (8 atoms, 700 k-points): 50 s on 4 vCPUs (AMD EPYC).", "Together these used 19 vCPU-minutes."]}}